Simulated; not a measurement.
{"formula": "NaLiMnCl4", "space_group": "Imma", "property": "magnetic ground state among collinear orders", "method": {"name": "r²SCAN+U (U = 1.7 eV on Mn)", "program": "dft", "known_error": "On oxides and halides with a U in our tests, it told rightly whether a magnet has a net moment or is an antiferromagnet in 158 of 184, missed measured ordered moments by 0.3 μB on average, and gave an order to 10 of 11 that really have none. Its competing phases and elements may have used any of our builds. Put on one zero, their energies agreed within 0.13 meV per atom in nine of ten, but about one magnetic run in fifty ended in another state."}, "notes": ["The moments are spins alone, and a site's is that within a sphere whose radius is about 0.4 of its atom's shortest bond.", "A label such as Cl2 counts that element's sites, in the structure's order.", "In our tests on five chlorides and bromides, the gap in r²SCAN with a U was up to 1.5 eV too narrow."], "caution": "Some of these results are doubtful; see the notes after them.", "structure": {"cell": {"a": 7.601, "b": 7.638, "c": 10.832}, "sites": [["Na", "4c", 0.25, 0.25, 0.25], ["Li", "4e", 0, 0.25, 0.6396], ["Mn", "4a", 0, 0, 0], ["Cl", "8h", 0, 0.0007, 0.7689], ["Cl", "8i", 0.2338, 0.25, 0.9963]], "relaxed_in": "r²SCAN+U (U = 1.7 eV on Mn)", "starting_structure": "a calculated one from the Alexandria database"}, "values": {"magnetic_order": "antiferromagnetic", "kind_of_order_is_decided_in_this_method": true, "net_moment_μB_per_formula_unit": 0.0, "site_moments_μB": {"Mn": [4.49, -4.49], "Cl2": [0.04, -0.04]}, "list_of_orders": [{"order": "the ground state's order (spins opposed in none of the Mn–Mn pairs at 3.82 Å and all at 6.62 Å)", "energy_meV_per_magnetic_atom": -0.5}, {"order": "spins opposed in none of the Mn–Mn pairs at 3.82 Å and half at 6.62 Å", "energy_meV_per_magnetic_atom": -0.4}, {"order": "spins opposed in half of the Mn–Mn pairs at 3.82 Å and half at 6.62 Å", "energy_meV_per_magnetic_atom": -0.1}, {"order": "parallel spins", "energy_meV_per_magnetic_atom": 0}, {"order": "spins opposed in all of the Mn–Mn pairs at 3.82 Å and none at 6.62 Å", "energy_meV_per_magnetic_atom": 0.3}]}, "ground_state": {"method": "r²SCAN+U", "program": "dft", "energy_above_hull_meV_per_atom": 15}, "notes_on_the_results": {"notes": ["By their coarse meshes of k-points, the list's energies can be several meV off.", "Spins are parallel out to 3.82 Å, and opposed in all of the Mn–Mn pairs at 6.62 Å and in none at 7.60 Å. The spins form alternating (001) layers, 5.4 Å apart.", "This is the lowest state found from seven collinear starts. The list's distances and energies, per Mn, are from rougher runs with fewer k-points, on the structure relaxed from parallel spins. With the full k-points, and relaxed only where that promised a gain, this state lies 0.5 meV per Mn below parallel spins. Relaxing this order promised next to no gain, so its structure is the one to which the parallel start relaxed. The list leaves out further states, from +0.5 up."]}}